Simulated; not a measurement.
{"formula": "C12H22CaO14", "space_group": "C2", "property": "surface energy and band edges", "of": {"face": "(0 0 1)", "termination": "H, with O at 0.44 Å beneath it as cut"}, "method": {"name": "r²SCAN+rVV10 on a slab, with HSE06 for the band edges that are marked so", "program": "dft", "known_error": "In our tests on ten faces, ionisation energies were on average 0.4 eV off in HSE06 and 0.8 in r²SCAN, and up to 1.1 and 1.7 too low (MgO), and seven faces' affinities 0.3 and 0.4 eV off on average, and up to 0.9 and 1.2; the surface energy is untested."}, "notes": ["Layers, chains or molecules can stay where the learned potential left them, with forces under the limit, so the outer atoms' moves are unsure.", "The cut breaks only hydrogen bonds, 4.5 H···O (1.84 Å) per nm², for the two new faces together.", "The slab is bare and stoichiometric. A learned potential (PET-OMat) chose its cut and starting positions, from which r²SCAN+rVV10 relaxed it, with its middle held. A reconstruction may have been missed.", "The remaining notes are on the crystal's structure and ground state.", "The gap in r²SCAN+rVV10 is typically 20 to 30% too narrow, by our tests."], "structure": {"cell": {"a": 15.56, "b": 5.747, "c": 8.988, "beta": 100.54}, "sites": [["Ca", "2a", 0, 0.0054, 0], ["H", "4c", 0.0144, 0.8849, 0.3705], ["H", "4c", 0.0817, 0.5431, 0.0877], ["H", "4c", 0.12, 0.743, 0.8236], ["H", "4c", 0.1151, 0.5696, 0.3626], ["H", "4c", 0.1289, 0.1958, 0.2562], ["H", "4c", 0.1209, 0.9739, 0.4608], ["H", "4c", 0.1163, 0.0625, 0.6648], ["H", "4c", 0.1882, 0.4134, 0.6168], ["H", "4c", 0.2116, 0.9058, 0.1873], ["H", "4c", 0.2242, 0.5286, 0.0865], ["H", "4c", 0.2491, 0.3587, 0.389], ["C", "4c", 0.0801, 0.9279, 0.3529], ["C", "4c", 0.118, 0.7177, 0.2863], ["C", "4c", 0.1201, 0.3129, 0.8392], ["C", "4c", 0.1472, 0.0753, 0.7844], ["C", "4c", 0.2122, 0.7623, 0.2681], ["C", "4c", 0.2467, 0.051, 0.7941], ["O", "4c", 0.064, 0.6771, 0.1435], ["O", "4c", 0.0716, 0.1215, 0.252], ["O", "4c", 0.0956, 0.3185, 0.9651], ["O", "4c", 0.1156, 0.9, 0.8698], ["O", "4c", 0.1248, 0.4842, 0.7541], ["O", "4c", 0.2354, 0.3399, 0.2788], ["O", "4c", 0.2382, 0.3301, 0.5885]], "relaxed_in": "r²SCAN+rVV10", "starting_structure": "a measured one from the Crystallography Open Database", "slab": {"atoms": 147, "thickness_A": 26.5, "surface_cell": {"a": 5.75, "b": 8.29, "gamma": 110.3}}}, "values": {"surface_energy_J_per_m2": 0.17, "cleavage_energy_meV_per_A2": 20.6, "ionisation_energy_eV": 6.16, "electron_affinity_eV": 0.86, "ionisation_energy_hse06_eV": 6.94, "electron_affinity_hse06_eV": 0.33, "gap_at_face_eV": 5.3, "tensile_surface_stress_averaged_over_directions_N_per_m": -0.1, "outer_atoms_move_out_from_slab_middle_A": {"H": 0.03}}, "ground_state": {"method": "r²SCAN+rVV10", "program": "dft", "energy_above_hull_meV_per_atom": 182, "magnetic_order": "none"}, "notes_on_the_results": {"notes": ["The remaining notes are on the crystal's structure and ground state.", "Its volume ends 6% smaller than in the measured structure from which it began. The calculation leaves out thermal and zero-point expansion."]}, "run_times": {"this_property": ["The learned potential PET-OMat, first guess at the structure, which DFT may not use (49 atoms): 21 s on 4 vCPUs (AMD EPYC).", "The learned potential PET-OMat, screening and relaxations of candidate slabs, 5 runs: from 11 s (at most 128 atoms) to 16 min (at most 200 atoms, 7 faces) on 16 vCPUs, summing to 35 min.", "r²SCAN+rVV10 relaxation in a fixed cell, 6 runs (cell with vacuum): from 37 s (98 atoms, 9 k-points, 8 steps) to 85 s (245 atoms, 3 k-points, 7 steps) on 16 vCPUs (AMD EPYC), summing to 6.0 min.", "r²SCAN+rVV10 single point, 12 runs: from 13 s (49 atoms, 48 k-points) to 95 s (245 atoms, 8 k-points, cell with vacuum) on 16 vCPUs (AMD EPYC), summing to 6.2 min.", "r²SCAN+rVV10 single point with band energies, 5 runs: from 7 s (49 atoms, 16 k-points, bands at 1 k-point) to 3.2 min (245 atoms, 8 k-points, bands at 13 k-points, cell with vacuum) on 16 vCPUs (AMD EPYC), summing to 6.5 min.", "HSE06 single point with band energies (49 atoms, 16 k-points, bands at 2 k-points): 59 s on 16 vCPUs (AMD EPYC).", "HSE06 single point, 3 runs (cell with vacuum): from 66 s (98 atoms, 3 k-points) to 2.9 min (147 atoms, 3 k-points) on 16 vCPUs (AMD EPYC), summing to 5.5 min.", "Together these used 16 vCPU-hours.", "These runs were for 3 cuts of its faces together."]}}